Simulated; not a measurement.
{"formula": "Ca(O2)2", "space_group": "P2/m", "property": "electric field gradients and quadrupole couplings", "method": {"name": "r²SCAN+rVV10", "program": "dft", "known_error": "In our tests on 74 crystals, none a known magnet or with a U, 83 quadrupole couplings lay typically 10% from the measured ones, but small ones can be far off, and in four salts with nearly degenerate d orbitals Fe's Mössbauer splittings were mostly 1.6 to 3 times too large."}, "notes": ["The gradients are for atoms at rest. Vzz is the tensor's principal value of largest size. A coupling is the size of eQVzz/h, for the isotope's tabulated quadrupole moment Q (Stone, IAEA, INDC(NDS)-0833, 2021). A site's number counts its element's sites in the structure's order.", "The gradients are those of the magnetic state, whose order, uneven filling of the orbitals or slight distortion can give a site a gradient or an asymmetry that the structure's symmetry forbids. Where it makes a site's atoms differ, the largest is given. An NQR line leaves out the hyperfine field of that order, which would split it.", "The remaining notes are on the crystal's structure and ground state.", "Where the moments lie on non-metals, the gap in r²SCAN+rVV10 can be far narrower than a hybrid functional's.", "r²SCAN+rVV10 can choose the wrong magnetic order, or give one to a crystal that really has none."], "caution": "The crystal's structure or ground state is in some doubt; see the notes after the results.", "structure": {"cell": {"a": 3.239, "b": 3.191, "c": 6.484, "beta": 97.14}, "sites": [["Ca", "1a", 0, 0, 0], ["O", "2m", 0.1049, 0, 0.4293], ["O", "2n", 0.4713, 0.5, 0.8828]], "relaxed_in": "r²SCAN+rVV10", "starting_structure": "a calculated one from the Alexandria database"}, "values": {"sites": {"Ca": {"Vzz_1e21_V_per_m2": 2.46, "asymmetry": 0.25, "isotope": "43Ca", "quadrupole_coupling_size_MHz": 2.42, "highest_NQR_line_MHz": 0.516}, "O1": {"Vzz_1e21_V_per_m2": 14.8, "asymmetry": 0.02, "Vzz_axis": "towards a neighbouring O", "isotope": "17O", "quadrupole_coupling_size_MHz": 9.17, "highest_NQR_line_MHz": 2.75}, "O2": {"Vzz_1e21_V_per_m2": 29.3, "asymmetry": 0.02, "Vzz_axis": "towards a neighbouring O", "isotope": "17O", "quadrupole_coupling_size_MHz": 18.1, "highest_NQR_line_MHz": 5.43}}}, "ground_state": {"method": "r²SCAN+rVV10", "program": "dft", "energy_above_hull_meV_per_atom": 87, "magnetic_order": "antiferromagnetic"}, "notes_on_the_results": {"notes": ["By Löwdin's projections, O1's p orbital along the axis of Vzz holds 1.16 electrons, and the two across it 1.50 each on average; O2's p orbital along the axis of Vzz holds 1.04 electrons, and the two across it 1.81 each on average. These counts move charge from anions to cations, so they compare only between sites with like neighbours, and to about 0.03 electron. In our tests such counts followed large changes of a gradient, but not always those of about 10%.", "The remaining notes are on the crystal's structure and ground state.", "The crystal's strongest bonds, judged by their lengths, formed layers before its relaxation, and now form a three-dimensional network."]}, "run_times": {"this_property": ["r²SCAN+rVV10 single point with electric field gradients (10 atoms, 300 k-points, spin-polarised): 10 s on 16 vCPUs (AMD EPYC).", "r²SCAN+rVV10 single point (10 atoms, 300 k-points, spin-polarised): 11 s on 16 vCPUs (AMD EPYC).", "Together these used 5.6 vCPU-minutes."]}}